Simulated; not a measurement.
{"formula": "Na2LiBO3", "space_group": "C2", "property": "effective masses", "method": {"name": "r²SCAN without spin–orbit coupling or phonons, as the bare bands' conductivity masses, averaged over each edge's carriers at 300 K", "program": "The DFT code and BoltzTraP2 26.3.1", "known_error": "We have no test on bands as narrow as its holes', whose masses depend strongly on the functional, and whose real carriers often hop as small polarons, while in our tests the electrons' masses of 12 semiconductors were 8% off HSE06's."}, "notes": ["A carrier's mass is the harmonic mean over directions.", "The distance to the next band is the least at one k-point, among the states within 0.1 eV of the edge.", "Coordinates of k are in the reciprocal axes of the conventional cell.", "The remaining notes are on the crystal's structure and ground state.", "The gap in r²SCAN is typically 20 to 30% too narrow, by our tests."], "values": {"electron_mass_mₑ": 0.53, "electron_masses_by_direction_mₑ": {"at 21° from [101]": 0.47, "along b": 0.56, "at 5° from [10−1]": 0.59}, "electron_density_of_states_mass_mₑ": 0.53, "effective_density_of_conduction_states_at_300_K_per_cm3": 9.7e+18, "conduction_bottom_at": "Γ", "distance_to_the_next_conduction_band_eV": 2.89, "hole_mass_mₑ": 9.7, "hole_masses_by_direction_mₑ": {"at 12° from c": 8.2, "at 12° from the normal to the bc plane": 11, "along b": 11}, "hole_density_of_states_mass_mₑ": 11, "effective_density_of_valence_states_at_300_K_per_cm3": 8.6e+20, "valence_top_at": "zone-boundary point k = (1, 0, 0)", "distance_to_the_next_valence_band_eV": 0.04}, "structure": {"cell": {"a": 8.465, "b": 5.625, "c": 6.341, "beta": 100.49}, "sites": [["Na", "2a", 0, 0, 0], ["Na", "2b", 0, 0.1948, 0.5], ["Na", "4c", 0.17, 0.7189, 0.6656], ["Li", "4c", 0.1405, 0.4003, 0.9487], ["B", "4c", 0.1604, 0.6569, 0.2383], ["O", "4c", 0.0471, 0.4798, 0.2411], ["O", "4c", 0.1488, 0.8768, 0.3287], ["O", "4c", 0.2152, 0.1046, 0.8713]], "relaxed_in": "r²SCAN", "starting_structure": "a calculated one from the Open Quantum Materials Database"}, "ground_state": {"method": "r²SCAN", "program": "dft", "energy_above_hull_meV_per_atom": 30, "magnetic_order": "none"}, "run_times": {"this_property": ["r²SCAN single point with band energies, 5 runs (14 atoms, 64 k-points): from 13 s (bands at 150 k-points) to 35 s (bands at 320 k-points) on 16 vCPUs (Intel Xeon), summing to 99 s.", "BoltzTraP2, band interpolation and Boltzmann transport (14 atoms, 3 bands, 521 irreducible k-points): 7 s on 4 vCPUs (AMD EPYC).", "Together these used 27 vCPU-minutes."]}}